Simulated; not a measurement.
{"title": "Further dissociation, on bare Ru(0001): first MoCl₅ dissociates at its bond to Cl; then the fragment gives Cl to the face; and in this step the fragment gives Cl to the face", "sort": "further dissociation", "process": "Steps of this sort occur in chemical vapour and atomic layer deposition. These molecules and this surface are one of many combinations that were calculated for comparison, and need not be a working process.", "equation": "MoCl₃* → MoCl₂* + Cl*", "notation": "A star marks what is bound to the surface.", "surface": "bare Ru(0001), carrying the product of MoCl₅ → MoCl₄* + Cl*, and then of MoCl₄* → MoCl₃* + Cl*. As first prepared, its Mo atom was bonded to four Ru of the face's own", "molecules": ["MoCl₅, molybdenum pentachloride"], "series": [{"series": "on several surfaces: first MoCl₅ dissociates at its bond to Cl; then the fragment gives Cl to the face; and in this step the fragment gives Cl to the face", "what_changes": "the surface", "here": "bare Ru(0001)"}, {"series": "on bare Ru(0001): MoCl₅ loses one Cl after another, the first as it arrives from the gas", "what_changes": "the number of ligands already lost", "here": 2}], "method": {"slab": "The slab was cut from the bulk crystal, with 4 atomic layers. The lowest 2 are held at the bulk's places. The cell has r²SCAN+rVV10's own lattice constants. For this record DFT relaxed all but the 32 held atoms of the slab's 70 (MoRu₆₄Cl₅), in a periodic cell of 10.79 by 10.79 Å at 120° (1.01 nm²) that is 22.5 Å high.", "dft": "Plane-wave PAW DFT in our DFT code, with a cutoff of 510 eV (around which the plane waves fade out), a 3×3 mesh of k-points shifted from Γ by 0.5 and 0.5 of a step, Gaussian smearing of 0.2 eV and a dipole correction. Structures were converged on r²SCAN+rVV10's own forces, to 0.03 eV/Å unless a doubt says otherwise, by our optimiser, in which a learned potential only chooses the next point. Each energy is then a single point with a search for lower electronic states, magnetic ones included. The values in rev-vdW-DF2 and RPBE are such single points on r²SCAN+rVV10's structures, and not those methods' own minima or saddles. RPBE has no dispersion term, so can put a state that dispersion binds, as it does a large adsorbed molecule, far too high.", "search": "Paths were searched with the potential PET-MAD (PET-MAD-S 1.6, learned from r²SCAN without spin), with D3(BJ) added. From 9 choices of reacting atoms it relaxed 227 poses with the bonds half made, tried to climb from 29 of them to saddles, and drove the bonds from 20 other starts, and found 26 paths, repeats included. The choices were of these sorts: towards a Ru atom bonded to one Cl, one Mo and nine Ru; towards a Ru atom bonded to one Cl and nine Ru; towards a Ru atom bonded to one Mo and nine Ru. A second learned potential made 155 further searches for saddles. The path that is given began as the second potential's proposal. 3 of the lowest paths were then tried in DFT. The record gives one that runs downhill from the gas if there is one, and otherwise the lowest, preferring those without side reactions. Each saddle has a negative curvature in DFT, and was followed down on both sides. A lower path, or another reaction altogether, may exist.", "zero_point_terms": "They are harmonic, from the vibrations of 7 atoms at and around the reacting bonds, with all the others held. Each is for r²SCAN+rVV10's own states, and needn't suit a method whose value is between others.", "warnings": "The optimiser's points go through the program's interface for dynamics, which can warn of a trajectory's energy whenever the search jumps to an unrelated structure. A real change of electronic state at a given structure shows against its single point, and is then listed as a doubt."}, "known_errors": ["This sort of step hasn't been checked against measurements. Where 17 of our saddles' energies from the gas were set against experiments, mostly for small molecules on silicon and metals, r²SCAN+rVV10 was off by 0.38 eV on average (70% of their mean size), and too low in 16. On the same structures the error was 0.30 eV (55%) in rev-vdW-DF2, 0.28 eV (51%) in RPBE.", "In 97 random steps of this kind, searched with one potential, a second search with twice the tries found a path more than 0.1 eV lower, or one with no barrier, in 16, where barriers averaged 0.9 eV. Three slower ones hadn't ended, and neither search can find a mechanism that wasn't among its routes.", "On our structures, mostly of non-metals, VASP's single points repeated 133 of r²SCAN+rVV10's barriers to 0.008 eV on average (1% of their mean size), and 159 reaction energies to 0.012 eV (1%). A finer k-mesh moved such values by under 0.01 eV on average (under 1%), and by 0.17 eV at most.", "Energies are electronic ones, extrapolated to no smearing, with no zero-point, thermal or entropy terms and no spin–orbit coupling. They hold for this slab and coverage, and the slab's size wasn't varied for this case."], "doubts": ["Some of these results are doubtful; see the notes after them."], "reacting_bonds": {"site_and_mechanism": "towards a Ru atom bonded to one Mo and nine Ru", "bonds_to_break": ["Mo65–Cl70"], "pairs_that_the_search_drew_together": ["Cl70–Ru57"]}, "outcome": "One saddle was found on the path.", "values": [{"quantity": "barrier", "definition": "The energy of the saddle less that of the surface before the step.", "eV": {"r²SCAN+rVV10": 0.03, "rev-vdW-DF2": 0.03, "RPBE": 0.03}, "agreement": "The slab's 2 methods with dispersion span 0.00 eV.", "zero_point_term_to_add_eV": {"r²SCAN+rVV10": 0.0}}, {"quantity": "reverse barrier", "definition": "The energy of the saddle less that of the path's end.", "eV": {"r²SCAN+rVV10": 0.93, "rev-vdW-DF2": 0.85, "RPBE": 0.85}, "agreement": "The slab's 2 methods with dispersion span 0.08 eV, or 9% of r²SCAN+rVV10's value.", "zero_point_term_to_add_eV": {"r²SCAN+rVV10": -0.02}}, {"quantity": "reaction energy", "definition": "The energy of the path's end less that of the surface before the step. It's negative where the step releases energy. The product is the minimum in which this path ends, and may not be the lowest.", "eV": {"r²SCAN+rVV10": -0.9, "rev-vdW-DF2": -0.82, "RPBE": -0.82}, "agreement": "The slab's 2 methods with dispersion agree on the sign, and span 0.08 eV, or 9% of r²SCAN+rVV10's value. RPBE, without dispersion, has the same sign as r²SCAN+rVV10.", "zero_point_term_to_add_eV": {"r²SCAN+rVV10": 0.02}}], "rate_constants": {"about": "log₁₀ of rates in s⁻¹ over one saddle at one site, by harmonic transition-state theory. Each takes its method's energies, and r²SCAN+rVV10's quantum vibrations of the atoms that the zero-point terms cover, with those under 50 cm⁻¹ raised to that. The spread is that of the methods with dispersion. It isn't the whole error, since tunnelling, other paths, anharmonic motion and the other atoms' entropy are left out. None is given where a barrier is too low for the theory, or from a molecule that the method binds by under 3kT. They haven't been checked against measurements, and aren't rates of growth or etching.", "tables": [{"of": "Backwards from the path's end over the saddle.", "rates": [{"celsius": 100, "log10_per_second": {"r²SCAN+rVV10": 0.7, "rev-vdW-DF2": 1.8, "RPBE": 1.8}, "spread_in_decades": 1.1}, {"celsius": 200, "log10_per_second": {"r²SCAN+rVV10": 3.3, "rev-vdW-DF2": 4.2, "RPBE": 4.2}, "spread_in_decades": 0.9}, {"celsius": 300, "log10_per_second": {"r²SCAN+rVV10": 5.0, "rev-vdW-DF2": 5.8, "RPBE": 5.7}, "spread_in_decades": 0.8}, {"celsius": 400, "log10_per_second": {"r²SCAN+rVV10": 6.2, "rev-vdW-DF2": 6.9, "RPBE": 6.8}, "spread_in_decades": 0.7}]}]}, "notes": ["A separate search over sites and conformers found no product of this equation alone that lies more than 0.05 eV below this path's."], "states": {"about": "All of these are r²SCAN+rVV10's, unless a key names another method. An atom's number is its place in the cell, and a bonded neighbour is any atom within about 1.3 times the sum of the covalent radii, which at a saddle can be a mere contact. Energies count from the surface before the step, with any arriving gas far away. An imaginary wavenumber is from DFT's curvature along a direction that the optimiser's model gave, so its size is a lower limit. A d band's centre is taken from 10 eV below the Fermi level to 5 eV above. The dipole is the whole cell's, and is positive where its positive end is on top.", "in_order": [{"state": "the surface before the step", "is": "a minimum", "energy_eV": 0.0, "lengths_Å": {"Mo65–Cl70": 2.55, "Cl70–Ru57": 2.48}, "bonded_neighbours_Å": {"Ru57": "Cl70 2.48, 9 Ru at 2.58 to 2.74, Mo65 2.91", "Mo65": "Ru62 2.32, Ru58 2.33, Ru57 2.91, Ru63 3.07, Cl68 2.35, Cl70 2.55, Cl69 2.65", "Cl70": "Ru57 2.48, Ru61 2.68, Mo65 2.55"}, "bader_charges_e": {"Ru57": 0.08, "Mo65": 1.1, "Cl70": -0.54}, "work_function_eV": 4.87, "d_band_centres_from_the_fermi_level_eV": {"Ru57": -1.83, "Mo65": -0.77}, "dipole_e_Å": 0.14}, {"state": "the path's start", "is": "a minimum", "energy_eV": 0.0, "lengths_Å": {"Mo65–Cl70": 2.55, "Cl70–Ru57": 2.48}}, {"state": "the saddle", "is": "a saddle", "energy_eV": 0.03, "lengths_Å": {"Mo65–Cl70": 2.89, "Cl70–Ru57": 2.46}, "imaginary_wavenumber_per_cm": 90, "bonded_neighbours_Å": {"Ru57": "Cl70 2.46, 9 Ru at 2.57 to 2.75, Mo65 2.89", "Mo65": "Ru58 2.24, Ru62 2.41, Ru57 2.89, Ru63 3.10, Cl68 2.35, Cl69 2.54, Cl70 2.89", "Cl70": "Ru57 2.46, Ru61 2.51, Mo65 2.89"}, "bader_charges_e": {"Ru57": 0.08, "Mo65": 1.07, "Cl70": -0.53}, "work_function_eV": 4.86, "dipole_e_Å": 0.14}, {"state": "the path's end", "is": "a minimum", "energy_eV": -0.9, "lengths_Å": {"Mo65–Cl70": 4.88, "Cl70–Ru57": 3.7}, "bonded_neighbours_Å": {"Ru57": "Cl69 2.55, 9 Ru at 2.60 to 2.76, Mo65 3.01", "Mo65": "Ru58 2.26, Ru62 2.32, Ru63 2.91, Ru57 3.01, Cl68 2.35, Cl69 2.36", "Cl70": "Ru64 2.45, Ru60 2.49, Ru61 2.50"}, "bader_charges_e": {"Ru57": 0.09, "Mo65": 1.04, "Cl70": -0.48}, "work_function_eV": 4.82, "dipole_e_Å": 0.16, "other_bonds_since_the_reactants": "Ru57–Cl69, Ru60–Cl70 and Ru64–Cl70 formed, and Ru53–Cl69 parted"}]}, "structures": {"about": "Positions in Å of the reacting groups and the atoms that hold them, with the vacuum along +z. The slab is periodic in its plane, so two bonded atoms may be printed a cell apart. The minima and saddles are r²SCAN+rVV10's.", "the path's start": "Ru57 1.39 10.10 12.30; Ru58 -0.05 12.43 12.30; Ru60 2.71 7.78 12.27; Ru61 4.05 10.14 12.35; Ru62 2.78 12.44 12.37; Ru63 1.33 14.84 12.40; Ru64 5.39 7.79 12.30; Mo65 1.31 12.33 14.17; Cl68 1.18 14.55 14.91; Cl69 -0.76 10.75 14.69; Cl70 2.49 10.09 14.52", "the saddle": "Ru57 1.38 10.10 12.29; Ru58 -0.06 12.45 12.31; Ru60 2.71 7.79 12.28; Ru61 4.06 10.12 12.34; Ru62 2.78 12.42 12.38; Ru63 1.33 14.83 12.39; Ru64 5.40 7.79 12.30; Mo65 1.17 12.29 14.17; Cl68 1.19 14.52 14.91; Cl69 -0.63 10.59 14.75; Cl70 2.64 9.81 14.39", "the path's end": "Ru57 1.32 10.10 12.36; Ru58 -0.10 12.41 12.37; Ru60 2.72 7.81 12.29; Ru61 4.06 10.12 12.33; Ru62 2.81 12.42 12.39; Ru63 1.34 14.84 12.38; Ru64 5.38 7.80 12.30; Mo65 1.29 12.52 14.15; Cl68 1.17 14.75 14.87; Cl69 1.21 10.28 14.90; Cl70 4.08 8.51 14.25"}, "notes_on_the_results": {"doubts": ["The prepared surface is metastable. In r²SCAN+rVV10 the step before also gave a product 1.03 eV lower, in which a further proton or ligand had moved.", "The search met a form of the surface 0.52 eV below the one that it began from, and energies count from the lower. A state that doesn't share that form may be too high by about as much."]}, "run_times": ["search for the lowest product with the learned potential PET-MAD and D3(BJ), 3 runs (70 atoms): 363 to 683 s each on 16 vCPUs (AMD EPYC).", "first guesses at the step's saddles with the learned potential PET-MAD and D3(BJ), 3 runs (70 atoms): 229 to 334 s each on 16 vCPUs (AMD EPYC).", "relaxations with a learned potential, and not DFT, 3 runs (70 atoms): 18 to 27 s each on one shared H100.", "checks of the proposed structures with the learned potential PET-MAD and D3(BJ), 4 runs (70 atoms): 18 to 93 s each on 8 vCPUs (AMD EPYC).", "r²SCAN+rVV10 relaxation in our DFT code, with the learned potential PET-MAD choosing the steps, 15 runs (64 to 70 atoms): 63 to 2,112 s each on 16 vCPUs (AMD EPYC, Intel Xeon).", "r²SCAN+rVV10 single point in our DFT code, with a search for lower electronic states, 19 runs (64 to 70 atoms): 371 to 2,003 s each on 16 vCPUs (AMD EPYC, Intel Xeon).", "r²SCAN+rVV10 relaxation of a molecule in our DFT code, with the learned potential PET-MAD choosing the steps (6 atoms): 71 s on 8 vCPUs (AMD EPYC).", "r²SCAN+rVV10 single point of a molecule in our DFT code, with a search for lower electronic states (6 atoms): 48 s on 8 vCPUs (AMD EPYC).", "a run of our DFT code that needed more memory (70 atoms): 1,005 s on 16 vCPUs (AMD EPYC).", "r²SCAN+rVV10 relaxation in our DFT code, with the learned potential PET-MAD choosing the steps (70 atoms): 854 s on 32 vCPUs (AMD EPYC).", "search for the step's paths with the learned potential PET-MAD and D3(BJ) (70 atoms): 2,464 s on 16 vCPUs (AMD EPYC).", "searches for saddles and their ends with a learned potential, and not DFT, 3 runs (70 atoms): 4 to 63 s each on one shared H100.", "turning groups about their bonds, with no energies: 2 s on 4 vCPUs (Intel Xeon).", "r²SCAN+rVV10 search for saddles and their ends in our DFT code, with the learned potential PET-MAD choosing the steps (70 atoms): 3,954 s on 16 vCPUs (AMD EPYC).", "rev-vdW-DF2 single point in our DFT code, with a search for lower electronic states (70 atoms): 283 s on 16 vCPUs (AMD EPYC).", "RPBE single point in our DFT code, with a search for lower electronic states (70 atoms): 302 s on 16 vCPUs (AMD EPYC).", "rev-vdW-DF2 single points on 2 structures in our DFT code, with a search for lower electronic states (70 atoms): 513 s on 16 vCPUs (AMD EPYC).", "RPBE single points on 2 structures in our DFT code, with a search for lower electronic states (70 atoms): 522 s on 16 vCPUs (AMD EPYC).", "r²SCAN+rVV10 force constants by finite differences in our DFT code, 3 runs (70 atoms): 946 to 1,485 s each on 16 vCPUs (AMD EPYC)."]}